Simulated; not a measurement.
{"formula": "V3Ge", "space_group": "Pm-3n", "property": "the elastic constants, and the bulk, shear and Young's moduli, in HSE06+D3", "method": {"name": "small strains in HSE06, starting from the crystal as relaxed in HSE06+D3", "program": "dft", "run_in": "HSE06+D3", "in_general": "The crystal is relaxed in HSE06, with D3 dispersion if its ground state is in HSE06+D3 or has layers, chains or molecules, and strained slightly along each independent direction, in its magnetic order. Each cell's atoms are relaxed on a coarse k-mesh, and r²SCAN's change of stress on a fine one corrects for that, except in magnetic, correlated or nearly gapless insulators. The moduli are Hill's means at 0 K. The DFT code relaxes the crystal and each strained cell's atoms, and gives the stresses. Our own scripts combine them and fit the constants."}, "caution": "Some of these results are doubtful; see the notes after them.", "values": {"bulk_modulus_in_HSE06+D3_in_GPa": null, "shear_modulus_in_HSE06+D3_in_GPa": null, "Young's_modulus_in_HSE06+D3_in_GPa": null}, "structure": {"cell": {"a": 4.657}, "sites": [["V", "6c", 0.25, 0, 0.5], ["Ge", "2a", 0, 0, 0]], "relaxed_in": "HSE06+D3", "starting_structure": "a measured one from the Crystallography Open Database"}, "notes_on_the_results": {"notes": ["There are no reliable elastic constants in HSE06+D3. A strained cell lies 1.6 meV per atom higher than it would if its stress were linear in the strain, so the stresses give no reliable elastic constants. That can happen where a strain lets an open shell's orbitals or spins settle into another state, or where the crystal is near an instability.", "A linear fit to the stresses all the same gives, in GPa, C₁₁ = 340, C₁₂ = 123, C₄₄ = 50.9 (atoms relaxed under strains of about 2%, averaged over magnetic domains). Hill's mean of those gives a bulk modulus of 195 GPa and a shear modulus of 69.2 GPa. These numbers may be far off, and don't count as results."], "on_the_method": {"caveats": ["Its ground state is ferrimagnetic by opposed spins, unequal in size or number, on sites that are all alike in the starting structure."]}}, "run_times": {"this_calculation": ["r²SCAN+rVV10 relaxation in a fixed cell for the elastic constants, 10 runs (16 atoms, 972 k-points, spin-polarised): from 1.9 min (3 steps) to 21 min (5 steps) on 16 vCPUs, summing to 82 min.", "HSE06+D3 relaxation in a fixed cell for the elastic constants, 8 runs (16 atoms, 16 k-points, spin-polarised): from 5.5 min (4 steps) to 36 min (9 steps) on 16 vCPUs, summing to 1.7 h.", "r²SCAN+rVV10 single point for the elastic constants, 18 runs (16 atoms, spin-polarised): from 37 s (16 k-points) to 71 s (36 k-points) on 4 vCPUs (Intel Xeon), summing to 16 min.", "r²SCAN+rVV10 single point for the elastic constants, 10 runs (16 atoms, 972 k-points, spin-polarised): 30 s to 6.0 min each on 16 vCPUs, summing to 27 min.", "HSE06+D3 single point for the elastic constants, 4 runs (16 atoms, 36 k-points, spin-polarised): 6.9 to 10 min each on 16 vCPUs, summing to 35 min.", "Together these used 67 vCPU-hours."]}}